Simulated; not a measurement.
{"formula": "AmIBr", "space_group": "Pnma", "property": "band gap", "method": {"name": "HSE06, without phonons or spin–orbit coupling", "program": "our DFT code", "known_error": "We have no test on such magnets, and in our tests on four magnetic dioxides of actinides HSE06 missed the measured gap by 0.3 eV on average."}, "notes": ["The least direct gap is taken within one spin.", "With americium this gap may depend on the code: in our one test, of its diiodide, VASP's was 0.4 eV narrower than our DFT code's.", "Spin–orbit coupling, which is left out, splits the 5f bands of americium, and may change this gap markedly.", "HSE06 with spin–orbit coupling isn't set up here for magnets.", "Coordinates of k are in the reciprocal axes of the conventional cell.", "The remaining notes are on the crystal's structure and ground state.", "Nearly all the compounds of Am from which the hull is built are copies of like elements' compounds, so a missing competing phase is likelier than usual.", "In our tests against measurement, r²SCAN bound trivalent americium too weakly, by about 0.8 eV for each Am atom, and tetravalent by 0.4. So it can make americium divalent where it really isn't.", "r²SCAN puts the filled 5f levels of americium too high and the empty ones too low, so the real gap may be much wider than r²SCAN's, as it was by 1.5 to 2 eV in our tests of three dioxides.", "The ground state's two gaps alone don't show whether spin–orbit coupling has inverted the bands.", "r²SCAN+rVV10 can choose the wrong magnetic order, or give one to a crystal that really has none."], "values": {"band_gap_eV": 2.07, "gap_type": "indirect", "valence_top_at": "zone-boundary point k = (0.5, 0, 0)", "conduction_bottom_at": "Γ", "least_direct_gap_eV": 2.1, "least_direct_gap_at": "Γ", "band_gap_with_spin_orbit_eV": null}, "structure": {"cell": {"a": 8.286, "b": 4.713, "c": 9.659}, "sites": [["Am", "4c", 0.2283, 0.25, 0.1304], ["I", "4c", 0.4723, 0.25, 0.8332], ["Br", "4c", 0.3562, 0.25, 0.436]], "relaxed_in": "r²SCAN+rVV10", "starting_structure": "a guess, made by putting other elements into another crystal's structure, with its cell estimated from like compounds, by learned potentials and a fit to DFT's volumes"}, "ground_state": {"method": "r²SCAN+rVV10", "program": "our DFT code", "energy_above_hull_meV_per_atom": 0, "band_gap_eV": 0.92, "band_gap_with_spin_orbit_eV": 0.39, "magnetic_order": "ferromagnetic"}, "notes_on_the_results": {"notes": ["Both edges belong to the majority spin."]}, "run_times": {"this_property": ["Our DFT code, HSE06 single point with band energies (12 atoms, 45 k-points, bands at 8 k-points, spin-polarised): 10 min on 16 vCPUs (Intel Xeon)."]}}